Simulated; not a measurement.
{"formula": "Ti2Sn3O10", "space_group": "Cmm2", "property": "piezoelectric response", "method": {"name": "r²SCAN, from the Berry phases and stresses of strained cells, the Born charges and the vibrations at Γ, at 0 K", "program": "dft", "known_error": "In our tests of r²SCAN on three crystals like wurtzite, d₃₃ was 2 to 20% from the measured one, and a soft crystal's coefficients, or those whose electrons' and atoms' parts largely cancel, can be much further off."}, "notes": ["The coefficients are the independent ones of one domain, in Voigt's notation, with x along a and y in the plane of a and b. e is for a held strain, and d for a free crystal. Both change sign in the inverted crystal.", "The values leave out spin–orbit coupling.", "The remaining notes are on the crystal's structure and ground state.", "The gap in r²SCAN is typically 20 to 30% too narrow, by our tests."], "caution": "Some of these results are doubtful; see the notes after them.", "values": {"largest_longitudinal_e_C_per_m2": null, "largest_longitudinal_d_pC_per_N": null, "largest_shear_d_pC_per_N": null, "size_of_hydrostatic_d_pC_per_N": null, "largest_longitudinal_g_mV_m_per_N": null, "largest_thickness_coupling_k2_percent": null, "largest_shear_thickness_coupling_k2_percent": null, "largest_clamped_film_e31f_C_per_m2": null, "largest_harvesting_figure_GPa": null, "e_C_per_m2": null, "d_pC_per_N": null}, "structure": {"cell": {"a": 6.634, "b": 6.643, "c": 15.552}, "sites": [["Ti", "2a", 0, 0, 0], ["Ti", "2a", 0, 0, 0.1942], ["Ti", "2a", 0, 0, 0.5923], ["Ti", "2b", 0, 0.5, 0.4989], ["Sn", "2a", 0, 0, 0.3975], ["Sn", "2a", 0, 0, 0.7962], ["Sn", "2b", 0, 0.5, 0.0977], ["Sn", "2b", 0, 0.5, 0.2973], ["Sn", "2b", 0, 0.5, 0.692], ["Sn", "2b", 0, 0.5, 0.8984], ["O", "4d", 0.297, 0, 0.1965], ["O", "4d", 0.2971, 0, 0.9987], ["O", "4d", 0.3008, 0, 0.5899], ["O", "4d", 0.3058, 0, 0.7954], ["O", "4d", 0.3085, 0, 0.4012], ["O", "4e", 0, 0.1869, 0.0973], ["O", "4e", 0, 0.1912, 0.2928], ["O", "4e", 0, 0.191, 0.6906], ["O", "4e", 0, 0.1909, 0.9018], ["O", "4e", 0, 0.1989, 0.5008]], "relaxed_in": "r²SCAN", "starting_structure": "a calculated one from the Materials Project"}, "ground_state": {"method": "r²SCAN", "program": "dft", "energy_above_hull_meV_per_atom": 32, "magnetic_order": "none"}, "notes_on_the_results": {"notes": ["The numbers that follow are only as calculated, and are too unsure to count as results. A small error in the forces would change the coefficients e by more than a quarter, mostly through the vibration at 35 cm⁻¹. That vibration's kinetic energy is 76% Ti and 20% Sn.", "Piezoelectric stress coefficients, with x along a and y in the plane of a and b: e₁₅ = 0.51, e₂₄ = −1.74, e₃₁ = 0.06, e₃₂ = −0.13 and e₃₃ = −0.07 C/m². Strain coefficients, for a free crystal, as calculated but too unsure to count: d₁₅ = 4.5, d₂₄ = −17.5, d₃₁ = 0.2, d₃₂ = −0.3 and d₃₃ = −0.1 pC/N.", "Elastic constants, with the atoms free and no field: C₁₁ = 450, C₁₂ = 12.1, C₁₃ = 161, C₂₂ = 438, C₂₃ = 154, C₃₃ = 450, C₄₄ = 99.4, C₅₅ = 114 and C₆₆ = 44.4 GPa.", "The longitudinal e is largest in size along (x, y, z) = (0.00, 0.81, 0.58), at −1.40 C/m². Of that, +0.02 comes from the electrons with the atoms held, and −1.42 from the atoms' shifts, to which the vibration at 35 cm⁻¹ (76% Ti and 20% Sn, by kinetic energy) gives −1.17.", "A plate's most nearly longitudinal thickness vibration has a coupling k² of up to 0.5%, with the plate's normal along (x, y, z) = (0.00, 0.73, 0.68). Along it, the static permittivity with the cell held is 109, and the stiffness against stretching is 398 GPa. A shear thickness vibration's k² is too unsure to count as a result, since a small error in the forces would change it by more than a quarter.", "A clamped film's transverse coefficient e₃₁,f is too unsure to count as a result, since a small error in the forces would change it by more than a quarter.", "The strain coefficients d are too unsure to count one by one, since together they would change by more than a quarter with C₁₁, C₂₂, … C₆₆ each 1 GPa stiffer and the vibrations stiffer by their likely error. Most of that change comes from the vibrations, the lowest of which is at 35 cm⁻¹. So stiffened, the largest longitudinal d would be 5.0 pC/N and the largest shear coefficient would be 12.6 pC/N. A plate's largest voltage coefficient g is less sensitive, and is 7.0 mV m/N in size, with the field along (x, y, z) = (0.00, 0.60, 0.80). The hydrostatic coefficient, which is the polarisation that an equal pressure on all sides gives, is less sensitive, and is 0.2 pC/N in size. For a field along the polar axis, in whichever sense gives the larger result, the least of the three principal strain coefficients is −0.2 pC/N. That is no further from zero than its error of 0.8 pC/N, so its sign isn't settled.", "Those oversensitive figures came out as follows: the shear k² 1.8%, e₃₁,f 2.07 C/m², e₃₁,f²/ε 3.7 GPa, the largest longitudinal d 6.8 pC/N and the largest shear coefficient 17.5 pC/N."]}, "run_times": {"this_property": ["r²SCAN DFPT Γ-point phonons, permittivity and Born charges with their ground state (30 atoms, 50 k-points, further k-points of its own for the field's response): 2.7 min on 16 vCPUs (AMD EPYC).", "r²SCAN DFPT Γ-point phonons with their ground state (30 atoms, 196 k-points): 5.3 min on 16 vCPUs (AMD EPYC).", "r²SCAN single point with Berry-phase polarisation, 7 runs (30 atoms, 72 k-points): 2.1 to 14 min each on 4 vCPUs, summing to 32 min.", "Together these used 4.3 vCPU-hours."]}}